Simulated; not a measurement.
{"material": "amorphous SiO₂/largely crystalline HfO₂ with an oxide layer of 75% Ag and 25% Mo", "family": "dipole layers between amorphous silica and largely crystalline hafnia", "design": {"dopant": "Mo", "codopant": "Ag", "share": 75}, "added_cations_1e14_per_cm2": {"Ag": 5.44, "Mo": 1.81}, "method": "Learned potentials made this structure. NEP89 quenched the two films, and PET-MAD relaxed them, and then, with every mass set to 25 u, melted the middle of the stack at 5000 K, held it at 3200 K for 4.5 ps, cooled it to 1400 K in 9 ps and then to 100 K, and relaxed it. r²SCAN at 500 eV (PAW, Γ point, dipole correction) then relaxed it for up to 12 steps, towards 0.12 eV/Å. Atoms tagged 0 stayed where the potentials put them, and those tagged 2 moved as one body. The undoped stacks' and crystalline oxides' values were calculated beforehand in the DFT code, with the same PAW files. A threshold shift is the vacuum step of a blank, which is the same stack with a layer of HfO₂, less this stack's.", "check_against_measurements": "This method missed its check: for six elements, differences between mean shifts were 0.32 V off, where 0.25 was allowed and predicting no change gives 0.44. That supports a large change's direction, and not its size. The other quantities are unchecked. No measured shift was compared for Ag. No measured shift was compared for Mo.", "limits": "There is no silicon channel, gate metal or fixed charge, and the layer was put at the interface by hand. The potentials have no explicit long-range electrostatics. PET-MAD's energies favour large dipoles more than r²SCAN's do, so it probably exaggerates differences between layers. The slab's free faces can set its gap. The melt's height is fixed by an assumed volume for each oxide, which the added thickness mostly repeats.", "note": "This is one small glass. Its step scatters from glass to glass by 0.6 to 1.2 V, depending on the layer, so only the mean of many is a prediction. A state's shares are as the DFT code divides it among the atoms, and another division would give other shares.", "zero_of_the_shifts": "The blank only adds HfO₂ to HfO₂, which should shift nothing, yet its vacuum step lies 0.26 ± 0.05 V from that of the stack with no layer, for an unknown cause. So the zero of these shifts is unsure by about that much, and those from the blank were mostly more negative than the measured ones.", "threshold_shift_of_all_cells_V": {"mean": -0.892, "standard_error": 0.084, "cells": 124, "mean_from_the_stack_with_no_layer": -0.617}, "r2SCAN": {"vacuum_step_hafnia_less_silica_eV": -0.931, "slab_gap_eV": 2.143, "highest_filled_state_shares": {"O": 0.48, "Si": 0.01, "Hf": 0.0, "Ag": 0.49, "Mo": 0.01}, "lowest_empty_state_shares": {"O": 0.36, "Si": 0.0, "Hf": 0.03, "Ag": 0.11, "Mo": 0.49}, "threshold_shift_V": -0.096, "largest_force_left_eV_per_angstrom": 0.109, "dopants": {"Ag": {"effective_coordination_number": 2.84, "oxygen_bond_angstrom": 2.279, "share_of_its_oxygens_on_Si": 0.29, "share_of_its_oxygens_on_Hf": 0.43}, "Mo": {"effective_coordination_number": 4.09, "oxygen_bond_angstrom": 1.801, "share_of_its_oxygens_on_Si": 0.0, "share_of_its_oxygens_on_Hf": 0.44}}, "Si_O_Si_bridges": 45, "oxygens_on_one_Si": 5, "O_O_bonds": 0}, "structure_from_the_learned_potentials": {"cell_angstrom": [10.5, 10.5, 29.0], "elements": "O Si O Si O O O O O O Si O Si O O O O Si O Si O O O Si O O Si O O O O Si Si Si O O Si O Si O O O O O O O Si Si Si O Si O Si Si O Si O O O O Si O Si Si O O O O O O Si O O Hf O O O O O O O Hf O O Hf O O Hf Hf Hf Hf O O O O O Hf O O O O O Hf O Hf Hf Hf O Hf O Hf Hf O O O Hf O Hf Hf O O O O Hf O O O O O O Hf O O Hf O O Hf O O Hf Hf O O O Ag Ag Ag Mo Ag O O O O Ag O O Mo Ag O O O", "tags": "10001100010110110101101110011001111100011100111000100111100001000000010011211212221112221112221121211221212112211211211221221222211222112112221111111111111111111", "positions_angstrom": [[1.173, 3.603, 10.076], [8.499, 0.38, 6.45], [6.005, 5.307, 8.043], [9.253, 5.872, 6.986], [7.34, 2.439, 11.906], [7.184, 3.558, 9.494], [2.183, 1.842, 8.231], [8.112, 10.235, 7.894], [0.698, 2.908, 6.311], [5.862, 9.391, 9.655], [9.8, 2.844, 7.158], [0.17, 5.99, 10.196], [1.01, 2.107, 9.36], [5.594, 0.103, 7.424], [4.727, 5.152, 12.755], [9.262, 0.693, 11.82], [1.512, 9.627, 7.9], [5.324, 10.116, 11.075], [10.091, 1.973, 8.494], [10.012, 7.25, 9.497], [4.791, 4.256, 10.199], [7.318, 10.379, 5.438], [7.301, 0.911, 9.784], [5.376, 5.355, 11.298], [6.68, 10.338, 12.036], [7.854, 5.862, 6.153], [1.434, 7.113, 6.136], [1.18, 10.314, 12.894], [2.792, 8.168, 9.862], [1.994, 0.681, 5.871], [9.397, 4.352, 7.524], [3.31, 5.7, 13.349], [0.37, 0.938, 12.096], [0.998, 3.771, 13.643], [2.542, 4.271, 13.53], [4.527, 0.948, 10.811], [5.011, 2.874, 6.236], [5.503, 6.865, 5.935], [4.252, 7.87, 5.943], [9.253, 3.863, 10.883], [2.802, 6.792, 12.178], [1.014, 1.098, 10.597], [9.069, 6.907, 8.249], [4.816, 9.271, 5.227], [10.103, 8.621, 10.15], [4.957, 6.776, 10.686], [7.681, 3.734, 11.0], [2.5, 8.381, 8.292], [2.096, 2.129, 6.627], [8.59, 2.023, 6.428], [3.706, 7.714, 11.135], [5.71, 4.23, 5.654], [5.738, 3.947, 8.919], [0.181, 4.548, 10.95], [0.626, 2.35, 12.961], [7.712, 0.912, 11.362], [0.586, 3.808, 15.246], [1.685, 7.072, 7.756], [0.053, 6.23, 6.018], [9.991, 10.393, 6.144], [1.025, 9.971, 6.37], [6.962, 5.102, 11.524], [6.66, 10.376, 8.606], [6.28, 5.552, 6.442], [3.852, 8.416, 7.41], [5.303, 1.534, 5.354], [3.381, 3.003, 6.202], [5.571, 2.79, 7.78], [1.128, 8.597, 5.541], [4.402, 4.194, 16.259], [5.718, 0.02, 5.801], [2.946, 6.941, 5.45], [0.077, 2.846, 18.492], [8.084, 9.45, 18.318], [6.36, 9.188, 21.953], [5.555, 5.697, 17.899], [6.76, 8.081, 18.837], [6.357, 3.941, 21.954], [6.776, 3.984, 14.912], [8.11, 3.615, 23.765], [8.11, 8.866, 23.766], [4.608, 5.056, 22.248], [9.596, 8.121, 18.659], [1.105, 0.309, 20.045], [9.653, 1.541, 19.641], [9.858, 9.189, 21.949], [1.116, 1.173, 23.713], [8.108, 10.304, 22.24], [1.161, 3.963, 17.377], [3.013, 1.217, 19.619], [6.338, 1.45, 19.534], [9.862, 1.215, 21.758], [4.61, 1.173, 23.712], [2.856, 3.942, 21.955], [4.509, 5.146, 20.108], [2.764, 5.237, 17.912], [4.61, 10.303, 22.24], [4.511, 2.019, 14.616], [1.107, 3.613, 23.773], [4.527, 7.702, 19.902], [1.246, 7.824, 19.781], [6.359, 6.465, 21.763], [2.858, 7.719, 23.344], [8.141, 5.64, 20.006], [2.858, 2.466, 23.34], [4.158, 6.464, 16.568], [9.859, 2.469, 23.341], [9.826, 0.159, 18.151], [0.976, 9.353, 18.499], [1.104, 8.866, 23.767], [1.109, 5.054, 22.247], [10.017, 6.363, 19.55], [5.878, 2.649, 17.658], [2.861, 1.219, 21.752], [8.076, 0.005, 20.095], [2.813, 6.54, 19.613], [4.604, 3.613, 23.768], [6.242, 6.396, 19.658], [4.682, 9.047, 18.409], [9.862, 3.938, 21.954], [8.102, 1.176, 23.71], [1.154, 5.258, 20.136], [1.115, 6.426, 23.716], [1.107, 10.305, 22.239], [5.142, 8.217, 16.545], [2.863, 6.469, 21.76], [2.857, 9.194, 21.958], [9.858, 6.465, 21.763], [8.11, 6.425, 23.718], [9.977, 7.981, 14.227], [4.41, 3.892, 18.341], [6.357, 1.216, 21.754], [4.61, 8.863, 23.766], [6.36, 7.717, 23.345], [2.898, 10.214, 18.249], [7.976, 2.541, 19.61], [9.859, 7.721, 23.342], [4.63, 2.501, 19.869], [3.072, 7.662, 17.843], [6.357, 2.468, 23.338], [8.111, 5.055, 22.245], [4.609, 6.422, 23.722], [3.384, 6.478, 14.73], [2.688, 2.675, 18.19], [10.131, 6.407, 15.758], [6.027, 9.939, 15.502], [8.968, 2.541, 15.251], [5.763, 2.808, 15.659], [3.004, 0.6, 13.79], [9.738, 0.426, 14.709], [6.954, 1.424, 15.573], [10.441, 5.527, 17.707], [8.347, 9.086, 16.275], [4.531, 2.409, 12.364], [0.832, 9.18, 16.437], [6.287, 10.496, 18.092], [9.883, 9.347, 15.372], [0.619, 8.242, 12.178], [4.362, 9.0, 11.843], [0.374, 4.855, 12.547], [4.64, 10.485, 20.09]]}, "structure_after_r2SCAN": {"cell_angstrom": [10.5, 10.5, 29.0], "elements": "O Si O Si O O O O O O Si O Si O O O O Si O Si O O O Si O O Si O O O O Si Si Si O O Si O Si O O O O O O O Si Si Si O Si O Si Si O Si O O O O Si O Si Si O O O O O O Si O O Hf O O O O O O O Hf O O Hf O O Hf Hf Hf Hf O O O O O Hf O O O O O Hf O Hf Hf Hf O Hf O Hf Hf O O O Hf O Hf Hf O O O O Hf O O O O O O Hf O O Hf O O Hf O O Hf Hf O O O Ag Ag Ag Mo Ag O O O O Ag O O Mo Ag O O O", "tags": "10001100010110110101101110011001111100011100111000100111100001000000010011211212221112221112221121211221212112211211211221221222211222112112221111111111111111111", "positions_angstrom": [[1.175, 3.555, 10.066], [8.499, 0.38, 6.45], [6.005, 5.307, 8.043], [9.253, 5.872, 6.986], [7.257, 2.444, 11.874], [7.198, 3.59, 9.471], [2.183, 1.842, 8.231], [8.112, 10.235, 7.894], [0.698, 2.908, 6.311], [5.99, 9.266, 9.616], [9.8, 2.844, 7.158], [0.144, 5.926, 10.084], [1.008, 2.057, 9.362], [5.594, 0.103, 7.424], [4.687, 5.264, 12.728], [9.158, 0.666, 11.603], [1.512, 9.627, 7.9], [5.303, 9.97, 10.973], [10.091, 1.973, 8.494], [10.014, 7.246, 9.49], [4.806, 4.176, 10.226], [7.318, 10.379, 5.438], [7.162, 0.972, 9.74], [5.383, 5.321, 11.285], [6.576, 10.354, 11.992], [7.854, 5.862, 6.153], [1.434, 7.113, 6.136], [0.838, 10.242, 12.978], [2.824, 8.22, 9.835], [1.994, 0.681, 5.871], [9.397, 4.352, 7.524], [3.134, 5.575, 13.08], [0.218, 0.893, 12.025], [0.934, 3.73, 13.452], [2.501, 4.079, 13.128], [4.412, 0.691, 10.519], [5.011, 2.874, 6.236], [5.503, 6.865, 5.935], [4.252, 7.87, 5.943], [9.241, 3.787, 10.845], [2.715, 6.629, 11.848], [1.011, 1.019, 10.588], [9.069, 6.907, 8.249], [4.816, 9.271, 5.227], [10.194, 8.608, 10.141], [4.982, 6.691, 10.537], [7.667, 3.73, 10.99], [2.5, 8.381, 8.292], [2.096, 2.129, 6.627], [8.59, 2.023, 6.428], [3.742, 7.612, 11.013], [5.71, 4.23, 5.654], [5.738, 3.947, 8.919], [0.145, 4.515, 10.871], [0.487, 2.321, 12.821], [7.597, 0.941, 11.309], [0.577, 3.902, 15.018], [1.685, 7.072, 7.756], [0.053, 6.23, 6.018], [9.991, 10.393, 6.144], [1.025, 9.971, 6.37], [6.965, 5.097, 11.531], [6.66, 10.376, 8.606], [6.28, 5.552, 6.442], [3.852, 8.416, 7.41], [5.303, 1.534, 5.354], [3.381, 3.003, 6.202], [5.571, 2.79, 7.78], [1.128, 8.597, 5.541], [4.028, 4.267, 15.82], [5.718, 0.02, 5.801], [2.946, 6.941, 5.45], [-0.495, 2.923, 17.826], [7.655, 9.584, 17.704], [5.932, 9.306, 21.422], [5.162, 5.848, 17.396], [6.339, 8.235, 18.284], [5.929, 4.059, 21.423], [6.451, 4.12, 14.556], [7.682, 3.733, 23.234], [7.682, 8.984, 23.234], [4.18, 5.173, 21.716], [9.163, 8.285, 18.147], [0.676, 0.426, 19.51], [9.22, 1.618, 19.128], [9.43, 9.307, 21.418], [0.688, 1.29, 23.181], [7.68, 10.422, 21.708], [0.752, 4.188, 17.033], [2.591, 1.348, 19.114], [5.93, 1.577, 19.022], [9.434, 1.332, 21.227], [4.182, 1.29, 23.181], [2.428, 4.06, 21.424], [4.1, 5.296, 19.598], [2.412, 5.438, 17.436], [4.182, 10.42, 21.709], [4.22, 2.042, 14.296], [0.679, 3.73, 23.241], [4.116, 7.856, 19.381], [0.804, 7.964, 19.276], [5.931, 6.583, 21.232], [2.43, 7.836, 22.813], [7.714, 5.795, 19.486], [2.43, 2.584, 22.808], [3.739, 6.611, 16.129], [9.431, 2.586, 22.809], [9.42, 0.279, 17.591], [0.574, 9.464, 17.94], [0.676, 8.984, 23.235], [0.681, 5.171, 21.716], [9.574, 6.534, 19.02], [5.566, 2.84, 17.273], [2.433, 1.337, 21.221], [7.673, 0.117, 19.532], [2.395, 6.714, 19.113], [4.176, 3.731, 23.237], [5.829, 6.565, 19.132], [4.269, 9.211, 17.881], [9.434, 4.056, 21.422], [7.674, 1.294, 23.178], [0.719, 5.354, 19.554], [0.687, 6.543, 23.185], [0.679, 10.423, 21.708], [4.694, 8.378, 16.013], [2.435, 6.586, 21.229], [2.429, 9.311, 21.426], [9.43, 6.582, 21.231], [7.682, 6.542, 23.187], [9.474, 8.17, 13.591], [4.011, 4.029, 17.872], [5.929, 1.333, 21.222], [4.182, 8.98, 23.234], [5.932, 7.834, 22.813], [2.48, 10.409, 17.693], [7.574, 2.656, 19.186], [9.431, 7.839, 22.81], [4.216, 2.613, 19.383], [2.62, 7.868, 17.358], [5.929, 2.585, 22.806], [7.683, 5.172, 21.714], [4.181, 6.54, 23.191], [2.833, 6.436, 14.379], [2.22, 2.889, 17.835], [9.633, 6.568, 15.186], [5.657, 10.021, 14.803], [8.692, 2.265, 15.964], [5.484, 2.926, 15.286], [2.661, 0.515, 13.952], [9.246, 0.672, 14.317], [6.667, 1.555, 15.255], [9.985, 5.746, 17.179], [8.015, 9.166, 15.704], [4.154, 1.976, 12.137], [0.412, 9.252, 15.886], [5.855, 10.644, 17.542], [9.52, 9.523, 14.754], [0.843, 8.094, 12.161], [4.424, 8.834, 11.812], [0.303, 4.888, 12.454], [4.221, 10.607, 19.566]]}, "run_times": ["melt and quench of 2 cells with the learned potential PET-MAD, 64 runs (161 atoms): 1,907 to 6,423 s each on 4 vCPUs (AMD EPYC, Intel Xeon).", "r²SCAN relaxation, 124 runs (161 atoms): 119 to 1,151 s each on 16 vCPUs (AMD EPYC, Intel Xeon).", "HSE06 single point, 4 runs (161 atoms): 482 to 932 s each on 16 vCPUs (AMD EPYC, Intel Xeon)."]}